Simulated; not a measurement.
{"formula": "CdP4", "space_group": "P2_1/c", "property": "dielectric response", "method": {"name": "r²SCAN perturbation theory, at 0 K", "program": "dft", "known_error": "In our tests against measurements, in r²SCAN, electronic permittivities of main-group and closed-shell compounds were typically 4% too high (65 crystals), and static ones from 20 to 40 were 16% off (20, mostly measured at room temperature)."}, "notes": ["In our tests on crystals that have gaps under 1.5 eV and no Pb or Bi, the electronic permittivity was up to 40% off.", "The indices and the reflectance, at normal incidence, hold well below the gap and above the vibrations, and the polarisability is by Clausius and Mossotti's relation. A single permittivity is a mean over directions, and the single index and the reflectance follow from the mean electronic permittivity. The principal indices are listed lowest first, and the birefringence is their spread.", "Tensors have x along a and y in the plane of a and b, and a Born tensor is that of the atom at its site's listed position, with a row for each direction of the field. An element's sites are numbered in the structure's order.", "The listed frequencies are harmonic, at Γ and transverse, with each degenerate set given once. Stability away from Γ wasn't calculated."], "caution": "Some of these results are doubtful; see the notes after them.", "values": {"static_permittivity": 22.0, "electronic_permittivity": 11.3, "ionic_permittivity": 10.8, "refractive_index": 3.36, "principal_refractive_indices": [3.174, 3.428, 3.466], "birefringence": 0.292, "reflectance_below_the_gap": 0.293, "electronic_polarisability_Å3_per_formula_unit": 19.1, "static_permittivity_tensor": [[25.9, 0, -0.2], [0, 24.1, 0], [-0.2, 0, 16.1]], "electronic_permittivity_tensor": [[10.4, 0, -0.7], [0, 12.0, 0], [-0.7, 0, 11.4]], "born_charges_e": [{"site": "Cd", "mean": 2.82, "tensor": [[3.32, 0.29, 0.12], [0.14, 2.44, -0.21], [-0.23, -0.29, 2.69]]}, {"site": "P1", "mean": -1.35, "tensor": [[-1.21, 0.25, 0.11], [-0.2, -1.26, 0], [0.41, 0.07, -1.58]]}, {"site": "P2", "mean": -0.06, "tensor": [[-0.45, 0.59, -0.18], [0.62, 0.04, -0.05], [-0.3, -0.06, 0.23]]}], "infrared_active_frequencies_cm-1": [33, 40, 79, 88, 102, 135, 162, 246, 248, 269, 283, 394, 444, 459, 461], "permittivity_that_each_adds": [2.7, 3.69, 0.99, 1.47, 0.15, 1.23, 0.02, 0.08, 0.04, 0.08, 0.18, 0.0, 0.07, 0.04, 0.02], "other_optical_frequencies_cm-1": [148, 152, 208, 244, 266, 285, 386, 406, 412, 441, 469, 479], "highest_polar_longitudinal_frequency_cm-1": 462}, "structure": {"cell": {"a": 5.289, "b": 5.176, "c": 7.66, "beta": 99.41}, "sites": [["Cd", "2a", 0, 0, 0], ["P", "4e", 0.2623, 0.2104, 0.7519], ["P", "4e", 0.3995, 0.602, 0.1003]], "relaxed_in": "r²SCAN", "starting_structure": "a measured one from the Crystallography Open Database"}, "ground_state": {"method": "r²SCAN", "program": "dft", "energy_above_hull_meV_per_atom": 0, "magnetic_order": "none"}, "notes_on_the_results": {"notes": ["The least direct gap is only 0.80 eV in r²SCAN, whose gaps are usually too narrow, so the electronic permittivity and the figures that grow with it may be too large. In our tests r²SCAN's ε∞ was 7% above measurement in GaAs, but 29% in Cu₂O, whose band edge has d states.", "Of the 10.8 that the ions add to the mean permittivity, 3.69 comes from the vibration at 40 cm⁻¹ (kinetic energy 87% Cd and 13% P), 2.70 from that at 33 cm⁻¹ (89% Cd and 11% P) and 1.47 from that at 88 cm⁻¹ (54% P and 46% Cd). The polar vibrations' mean frequency, weighted by what each adds and taken over inverse squares, is 45 cm⁻¹.", "The lowest optical vibration's kinetic energy is 89% Cd and 11% P, and the highest one's 100% P.", "The structure's symmetry forbids piezoelectricity.", "The remaining notes are on the crystal's structure and ground state.", "At its size, the gap in r²SCAN is typically 20 to 40% too narrow, by our tests, and can be under half the real one."]}, "run_times": {"this_property": ["r²SCAN DFPT Γ-point phonons, permittivity and Born charges with their ground state (10 atoms, 120 k-points, 486-point k-mesh for the density and further k-points of its own for the field's response): 78 s on 16 vCPUs (AMD EPYC).", "r²SCAN DFPT Γ-point phonons with their ground state (10 atoms, 420 k-points): 64 s on 16 vCPUs (AMD EPYC).", "Together these used 38 vCPU-minutes."]}}